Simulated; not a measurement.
{"formula": "Ba5(BO3)3Cl", "space_group": "C222_1", "property": "effective masses", "method": {"name": "r²SCAN without spin–orbit coupling or phonons, as the bare bands' conductivity masses, averaged over each edge's carriers at 300 K", "program": "The DFT code and BoltzTraP2 26.3.1", "known_error": "We have no test on bands as narrow as its holes', whose masses depend strongly on the functional, and whose real carriers often hop as small polarons, while in our tests the electrons' masses of 12 semiconductors were 8% off HSE06's."}, "notes": ["A carrier's mass is the harmonic mean over directions.", "The distance to the next band is the least at one k-point, among the states within 0.1 eV of the edge.", "Coordinates of k are in the reciprocal axes of the conventional cell.", "The remaining notes are on the crystal's structure and ground state.", "The gap in r²SCAN is typically 20 to 30% too narrow, by our tests."], "structure": {"cell": {"a": 10.491, "b": 14.918, "c": 7.914}, "sites": [["Ba", "4a", 0.2392, 0, 0], ["Ba", "4b", 0, 0.3631, 0.25], ["Ba", "4b", 0, 0.6411, 0.25], ["Ba", "8c", 0.1349, 0.1297, 0.5575], ["B", "4a", 0.6267, 0, 0], ["B", "8c", 0.1945, 0.2095, 0.9692], ["O", "4a", 0.4938, 0, 0], ["O", "8c", 0.1208, 0.1492, 0.8804], ["O", "8c", 0.1433, 0.2917, 0.0142], ["O", "8c", 0.1796, 0.3117, 0.5098], ["O", "8c", 0.1901, 0.4992, 0.8471], ["Cl", "4b", 0, 0.0471, 0.25]], "relaxed_in": "r²SCAN", "starting_structure": "a calculated one from the Materials Project"}, "values": {"electron_mass_mₑ": 0.7, "electron_masses_by_direction_mₑ": {"along c": 0.62, "along b": 0.71, "along a": 0.81}, "electron_density_of_states_mass_mₑ": 0.68, "effective_density_of_conduction_states_at_300_K_per_cm3": 1.4e+19, "conduction_bottom_at": "Γ", "distance_to_the_next_conduction_band_eV": 0.63, "hole_mass_mₑ": 3.7, "hole_masses_by_direction_mₑ": {"along a": 2.2, "along b": 5.0, "along c": 7.0}, "hole_density_of_states_mass_mₑ": 3.7, "effective_density_of_valence_states_at_300_K_per_cm3": 1.8e+20, "valence_top_at": "zone-boundary point k = (0, 1, 0)", "distance_to_the_next_valence_band_eV": 0.0}, "ground_state": {"method": "r²SCAN", "program": "dft", "energy_above_hull_meV_per_atom": 0, "magnetic_order": "none"}, "run_times": {"this_property": ["r²SCAN single point with band energies, 5 runs (36 atoms, 3×3×3 k-mesh): from 32 s (bands at 24 k-points) to 3.9 min (bands at 320 k-points) on 16 vCPUs (AMD EPYC), summing to 10 min.", "BoltzTraP2, band interpolation and Boltzmann transport (36 atoms, 7 bands, 281 irreducible k-points): 4 s on 4 vCPUs (AMD EPYC).", "Together these used 2.8 vCPU-hours."]}}